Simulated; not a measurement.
{"formula": "LiAc2USe6", "space_group": "R3", "property": "band gap", "method": {"name": "HSE06, without phonons or spin–orbit coupling", "program": "dft", "known_error": "We have no test on such magnets, and in our tests on four magnetic dioxides of actinides HSE06 missed the measured gap by 0.3 eV on average."}, "notes": ["Whether the gap is direct is judged in the zone of the magnetic cell, which is twice as large as the crystal's primitive cell and folds its bands.", "Spin–orbit coupling, which is left out, splits a partly filled f shell, and may change this gap markedly.", "The remaining notes are on the crystal's structure and ground state.", "A partly filled 5f shell has several states in r²SCAN, and a calculation can end in one that is up to 0.1 eV per atom above the lowest, with another gap and another ranking of the magnetic orders.", "The ground state's moments on uranium are the spins alone, without the orbital moments that spin–orbit coupling brings. The real moments on uranium, and their order, may be quite different, or they may vanish.", "r²SCAN puts the filled 5f levels of uranium too high and the empty ones too low, so the real gap may be much wider than r²SCAN's.", "r²SCAN+rVV10 can choose the wrong magnetic order, or give one to a crystal that really has none."], "caution": "The crystal's structure or ground state is in some doubt; see the notes after the results.", "values": {"band_gap_eV": 2.33, "gap_type": "direct", "least_direct_gap_eV": 2.33, "band_gap_with_spin_orbit_eV": null}, "structure": {"cell": {"a": 7.472, "c": 17.414}, "sites": [["Li", "3a", 0, 0, 0], ["Ac", "3a", 0, 0, 0.226], ["Ac", "3a", 0, 0, 0.7395], ["U", "3a", 0, 0, 0.5046], ["Se", "9b", 0.0095, 0.4137, 0.756], ["Se", "9b", 0.0094, 0.6005, 0.2618]], "relaxed_in": "r²SCAN+rVV10", "starting_structure": "a calculated one from the Alexandria database"}, "ground_state": {"method": "r²SCAN+rVV10", "program": "dft", "energy_above_hull_meV_per_atom": 94, "band_gap_eV": 1.4, "band_gap_with_spin_orbit_eV": 1.22, "magnetic_order": "antiferromagnetic"}, "notes_on_the_results": {"notes": ["HSE06 with spin–orbit coupling isn't set up here for magnets. The change that the coupling makes in r²SCAN+rVV10 would leave a gap of 2.15 eV, but what it does to this partly filled shell there needn't hold in HSE06.", "The remaining notes are on the crystal's structure and ground state.", "The ground state's band edges weren't searched for again with spin–orbit coupling, so its gap with that may be too wide."]}, "run_times": {"this_property": ["HSE06 single point with band energies, 2 runs (20 atoms, 16 k-points, bands at 1 k-point, spin-polarised): 7.7 to 9.6 min each on 32 vCPUs (Intel Xeon).", "PBEsol+U single point, 2 runs (20 atoms, 4 k-points, spin-polarised): 14 to 42 s each on 4 vCPUs (Intel Xeon).", "PBEsol+U search for the lowest filling of the orbitals (20 atoms, 4 k-points, spin-polarised, light settings): 31 s on 4 vCPUs (Intel Xeon).", "Together these used 9.3 vCPU-hours."]}}